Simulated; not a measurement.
{"title": "an adsorbed RuOCl taking Cl from the terrace, and leaving as RuOCl₂, on Ru(10-10) with 4 Cl on the cell's terrace", "sort": "a metal adatom's uptake of a ligand, and its desorption", "process": "chemical etching, by neutral molecules or atoms in a vacuum, with no ions, light or solvent", "equation": "*RuOCl + *Cl → RuOCl₂(g)", "notation": "A star marks an atom or group that is bound to the metal, and (g) one molecule in the gas. The adatom is written with every ligand that touches it, whether or not that also touches the terrace.", "surface": "Ru(10-10), with one Ru adatom as *RuOCl, and 4 further Cl on the terrace in each cell (4.4 per nm²). A learned potential relaxed 240 arrangements, and DFT 3 of the lowest that have just those ligands on the adatom, a further Cl near it and a whole terrace. The lowest that kept those ligands and the terrace in DFT is used, and another form may be lower.", "series": [{"series": "A metal's adatom takes a ligand from the terrace and desorbs (the element that it takes: Cl; the atoms of that element that it already has: 1; its other ligands, which are O atoms: 1; the atoms of that element on the cell's terrace: 4)", "what_changes": "the metal and its face", "here": "Ru on Ru(10-10)"}, {"series": "A metal's adatom takes a ligand from the terrace and desorbs (the metal and its face: Ru on Ru(10-10); the atoms of that element that it already has: 1; its other ligands, which are O atoms: 1; the atoms of that element on the cell's terrace: 4)", "what_changes": "the element that it takes", "here": "Cl"}, {"series": "A metal's adatom takes a ligand from the terrace and desorbs (the metal and its face: Ru on Ru(10-10); the element that it takes: Cl; its other ligands, which are O atoms: 1; the atoms of that element on the cell's terrace: 4)", "what_changes": "the atoms of that element that it already has", "here": 1}, {"series": "A metal's adatom takes a ligand from the terrace and desorbs (the metal and its face: Ru on Ru(10-10); the element that it takes: Cl; the atoms of that element that it already has: 1; the atoms of that element on the cell's terrace: 4)", "what_changes": "its other ligands, which are O atoms", "here": 1}, {"series": "A metal's adatom takes a ligand from the terrace and desorbs (the metal and its face: Ru on Ru(10-10); the element that it takes: Cl; the atoms of that element that it already has: 1; its other ligands, which are O atoms: 1)", "what_changes": "the atoms of that element on the cell's terrace", "here": 4}], "method": {"slab": "The slab was cut from the bulk crystal, with 8 atomic layers. The lowest 4 are held at the bulk's places. For this record DFT relaxed all but the 32 held atoms of the slab's 71 (Ru₆₅OCl₅), in a periodic cell of 10.79 by 10.07 Å at 122° (0.92 nm²) that is 22.5 Å high.", "dft": "Plane-wave PAW DFT, with a cutoff of 540 eV (around which the plane waves fade out), a 3×3 mesh of k-points centred on Γ, Gaussian smearing of 0.2 eV and a dipole correction. Each gas is one molecule in a box, at the same cutoff. Structures were converged on r²SCAN+rVV10's own forces, to 0.03 eV/Å unless a doubt says otherwise, by our optimiser, in which a learned potential only chooses the next point. Each energy is then a single point with a search for lower electronic states, magnetic ones included. The values in rev-vdW-DF2 and RPBE are such single points on r²SCAN+rVV10's structures, and not those methods' own minima or saddles. RPBE has no dispersion term, so can put a state that dispersion binds, as it does a large adsorbed molecule, far too high.", "search": "Paths were searched with the potential PET-MAD (PET-MAD-S 1.6, learned from r²SCAN without spin), with D3(BJ) added. From 4 choices of reacting atoms it relaxed 392 poses with the bonds half made, tried to climb from 28 of them to saddles, and drove the bonds from 40 other starts, and found 67 paths, repeats included. The choices were of these sorts: with Cl pulled along the terrace; with Cl pulled off the terrace. 8 of the lowest paths were then tried in DFT. The record gives the lowest, preferring those without side reactions. Each saddle has a negative curvature in DFT, and was followed down on both sides. A lower path, or another reaction altogether, may exist. Beside those counts, a second search from 57 new starts, with another learned potential, offered DFT three further paths. Lastly, a learned potential tried 120 hops, turns and uptakes, in search of a lower route, with any minima that the terrace's symmetry or an exchange of like atoms relates taken as one. That gave none.", "zero_point_terms": "They are harmonic, from the vibrations of 14 atoms at and around the reacting bonds, with all the others held.", "warnings": "The optimiser's points go through the program's interface for dynamics, which can warn of a trajectory's energy whenever the search jumps to an unrelated structure. A real change of electronic state at a given structure shows against its single point, and is then listed as a doubt."}, "known_errors": ["This sort of step hasn't been checked against measurements. In a related check of 14 measured bonds of H, O, Cl and I atoms to metals, r²SCAN+rVV10 overbound by a mean 12% (28% in the four with a halogen), where RPBE erred by 5%.", "In 25 such steps whose site and path were searched again, from other seeds and harder, the barrier moved by a mean 0.09 eV (16%). It fell by 0.1 to 0.2 eV in four, and rose by 0.1 to 0.5 eV in six. ", "Energies are electronic ones, extrapolated to no smearing, with no zero-point, thermal or entropy terms and no spin–orbit coupling. They hold for this slab and coverage, and the slab's size wasn't varied for this case.", "The adatom stands for one that a step edge, an ion or earlier etching has supplied, and the cost of making it isn't included. Real metals often etch through a thicker reacted layer, or as dimers and trimers, which weren't calculated."], "doubts": ["The leaving molecule has an open shell, for which semilocal DFT without spin–orbit coupling is less sure. That bears only on the energies to the gas.", "Some of these results are doubtful; see the notes after them."], "reacting_bonds": {"mechanism_searched": "The adatom binds one more Cl, which may also stay bound to the terrace. The path ends at the adsorbed RuOCl₂, if that has a minimum, and the desorption is then given only as an energy.", "bonds_to_form": ["Ru65–Cl68"], "bonds_free_to_break_or_stay": ["Ru53–Cl68", "Ru58–Cl68"]}, "outcome": "One saddle was found on the path. The step's largest rise is from the surface before the step to the products apart. At the path's end the new ligand is on 1 terrace atom.", "values": [{"quantity": "barrier", "definition": "The energy of the saddle less that of the surface before the step.", "eV": {"r²SCAN+rVV10": 0.25, "rev-vdW-DF2": 0.2, "RPBE": 0.03}, "agreement": "The slab's 2 methods with dispersion span 0.05 eV, or 20% of r²SCAN+rVV10's value.", "zero_point_term_to_add_eV": {"r²SCAN+rVV10": -0.01}}, {"quantity": "reverse barrier", "definition": "The energy of the saddle less that of the path's end.", "eV": {"r²SCAN+rVV10": 0.1, "rev-vdW-DF2": 0.08, "RPBE": 0.01}, "agreement": "The slab's 2 methods with dispersion span 0.02 eV.", "zero_point_term_to_add_eV": {"r²SCAN+rVV10": -0.01}}, {"quantity": "largest rise", "definition": "Each method's own largest rise from one state to a later one, between the reactants and the products, among the states that it calculated. In r²SCAN+rVV10 it's from the surface before the step to the products apart.", "eV": {"r²SCAN+rVV10": 6.4, "rev-vdW-DF2": 5.95, "RPBE": 3.53}, "agreement": "The slab's 2 methods with dispersion span 0.45 eV, or 7% of r²SCAN+rVV10's value.", "zero_point_term_to_add_eV": {"r²SCAN+rVV10": -0.06}}, {"quantity": "reaction energy", "definition": "The energy of the products apart less that of the surface before the step. It's negative where the step releases energy. The surface after is the lowest of 3 relaxed forms.", "eV": {"r²SCAN+rVV10": 6.4, "rev-vdW-DF2": 5.95, "RPBE": 3.53}, "agreement": "The slab's 2 methods with dispersion agree on the sign, and span 0.45 eV, or 7% of r²SCAN+rVV10's value. RPBE, without dispersion, has the same sign as r²SCAN+rVV10.", "zero_point_term_to_add_eV": {"r²SCAN+rVV10": -0.06}}, {"quantity": "reaction energy before anything leaves", "definition": "The energy of the path's end less that of the surface before the step. The path's end may not be the adsorbed product's lowest form.", "eV": {"r²SCAN+rVV10": 0.15, "rev-vdW-DF2": 0.12, "RPBE": 0.02}, "agreement": "The slab's 2 methods with dispersion agree on the sign, and span 0.03 eV, or 20% of r²SCAN+rVV10's value.", "zero_point_term_to_add_eV": {"r²SCAN+rVV10": 0.0}}, {"quantity": "desorption energy of what leaves", "definition": "The energy of the products apart less that of the path's end. It includes the surface's relaxation afterwards, and no barrier to it was searched for. The path's end may not be the adsorbed product's lowest form.", "eV": {"r²SCAN+rVV10": 6.25, "rev-vdW-DF2": 5.83, "RPBE": 3.51}, "agreement": "The slab's 2 methods with dispersion agree on the sign, and span 0.42 eV, or 7% of r²SCAN+rVV10's value. RPBE, without dispersion, has the same sign as r²SCAN+rVV10.", "zero_point_term_to_add_eV": {"r²SCAN+rVV10": -0.06}}], "rate_constants": {"about": "log₁₀ of rates in s⁻¹ over one saddle at one site, by harmonic transition-state theory. Each takes its method's energies, and r²SCAN+rVV10's quantum vibrations of the atoms that the zero-point terms cover, with those under 50 cm⁻¹ raised to that. The spread is that of the methods with dispersion. It isn't the whole error, since tunnelling, other paths, anharmonic motion and the other atoms' entropy are left out. None is given where a barrier is too low for the theory, or from a molecule that the method binds by under 3kT. They haven't been checked against measurements, and aren't rates of growth or etching.", "tables": [{"of": "From the surface before the step over the saddle. The products lie above this saddle, so the whole step can be far slower.", "rates": [{"celsius": 25, "log10_per_second": {"r²SCAN+rVV10": 8.8, "rev-vdW-DF2": 9.5, "RPBE": null}, "spread_in_decades": 0.7}, {"celsius": 250, "log10_per_second": {"r²SCAN+rVV10": 10.6, "rev-vdW-DF2": 11.0, "RPBE": null}, "spread_in_decades": 0.4}, {"celsius": 600, "log10_per_second": {"r²SCAN+rVV10": 11.6, "rev-vdW-DF2": 11.8, "RPBE": null}, "spread_in_decades": 0.2}]}, {"of": "Backwards from the path's end over the saddle.", "rates": [{"celsius": 25, "log10_per_second": {"r²SCAN+rVV10": 11.2, "rev-vdW-DF2": 11.4, "RPBE": null}, "spread_in_decades": 0.2}, {"celsius": 250, "log10_per_second": {"r²SCAN+rVV10": 11.9, "rev-vdW-DF2": 12.0, "RPBE": null}, "spread_in_decades": 0.1}, {"celsius": 600, "log10_per_second": {"r²SCAN+rVV10": 12.3, "rev-vdW-DF2": null, "RPBE": null}}]}]}, "notes": ["In the surface after the step the other adsorbed Cl atoms are in the lowest arrangement that was relaxed for this record, so the energies to the gas include their rearranging.", "A separate search found no form of the adsorbed product that lies more than 0.05 eV below the path's end in r²SCAN+rVV10.", "In rev-vdW-DF2 the atoms' moments differ much from r²SCAN+rVV10's in the surface before the step, the saddle, the path's end, the surface after the step and the leaving gas.", "In RPBE the atoms' moments differ much from r²SCAN+rVV10's in the surface before the step, the saddle, the path's end, the surface after the step and the leaving gas."], "states": {"about": "All of these are r²SCAN+rVV10's, unless a key names another method. An atom's number is its place in the cell, and a bonded neighbour is any atom within about 1.3 times the sum of the covalent radii, which at a saddle can be a mere contact. Energies count from the surface before the step, with any arriving gas far away. An imaginary wavenumber is from DFT's curvature along a direction that the optimiser's model gave, so its size is a lower limit. Atoms' moments are Hirshfeld's. Where a molecule has no bound empty level, its LUMO is a state of its box. A d band's centre is taken from 10 eV below the Fermi level to 5 eV above. The dipole is the whole cell's, and is positive where its positive end is on top.", "in_order": [{"state": "the surface before the step", "is": "a minimum", "energy_eV": 0.0, "lengths_Å": {"Ru65–Cl68": 3.97, "Ru53–Cl68": 2.59, "Ru58–Cl68": 2.45}, "bonded_neighbours_Å": {"Ru53": "Cl68 2.59, 10 Ru at 2.61 to 2.74", "Ru58": "Cl71 2.43, Cl68 2.45, 8 Ru at 2.62 to 2.77", "Ru65": "O66 1.94, Cl67 2.34, Ru55 2.51, Ru63 2.51, Ru49 2.62, Ru62 2.62", "Cl68": "Ru60 2.43, Ru58 2.45, Ru53 2.59"}, "bader_charges_e": {"Ru53": 0.13, "Ru58": 0.23, "Ru65": 0.48, "Cl68": -0.48}, "moments_muB": {"cell": 0.76, "Ru53": 0.03, "Ru58": -0.06, "Ru65": -0.05, "Cl68": 0.01}, "work_function_eV": 4.8, "d_band_centres_from_the_fermi_level_eV": {"Ru53": -2.07, "Ru58": -1.97, "Ru65": -1.61}, "cell's_moment_by_method_muB": {"r²SCAN+rVV10": 0.8, "rev-vdW-DF2": 0.0, "RPBE": 0.0}, "dipole_e_Å": 0.04}, {"state": "the path's start", "is": "a minimum", "energy_eV": 0.0, "lengths_Å": {"Ru65–Cl68": 3.97, "Ru53–Cl68": 2.59, "Ru58–Cl68": 2.45}}, {"state": "the saddle", "is": "a saddle", "energy_eV": 0.25, "lengths_Å": {"Ru65–Cl68": 3.32, "Ru53–Cl68": 3.53, "Ru58–Cl68": 3.31}, "angles_deg": {"Ru53–Cl68–Ru65": 80, "Ru58–Cl68–Ru65": 121}, "imaginary_wavenumber_per_cm": 63, "bonded_neighbours_Å": {"Ru53": "10 Ru at 2.57 to 2.74", "Ru58": "Cl71 2.43, 8 Ru at 2.57 to 2.76", "Ru65": "O66 1.94, Cl67 2.35, Ru55 2.50, Ru63 2.51, Ru62 2.63, Ru49 2.64", "Cl68": "Ru60 2.30"}, "bader_charges_e": {"Ru53": 0.06, "Ru58": 0.17, "Ru65": 0.53, "Cl68": -0.51}, "moments_muB": {"cell": 0.25, "Ru53": 0.06, "Ru58": -0.4, "Ru65": -0.03, "Cl68": 0.04}, "work_function_eV": 5.11, "dipole_e_Å": -0.11}, {"state": "the path's end", "is": "a minimum", "energy_eV": 0.15, "lengths_Å": {"Ru65–Cl68": 2.58, "Ru53–Cl68": 3.7, "Ru58–Cl68": 3.89}, "bonded_neighbours_Å": {"Ru53": "10 Ru at 2.57 to 2.73", "Ru58": "Cl71 2.41, 8 Ru at 2.57 to 2.74", "Ru65": "O66 1.94, Cl67 2.37, Cl68 2.58, Ru55 2.49, Ru63 2.53, Ru62 2.64, Ru49 2.68", "Cl68": "Ru60 2.39, Ru65 2.58"}, "bader_charges_e": {"Ru53": 0.05, "Ru58": 0.14, "Ru65": 0.6, "Cl68": -0.5}, "moments_muB": {"cell": 0.29, "Ru53": 0.07, "Ru58": -0.41, "Ru65": 0.0, "Cl68": 0.03}, "work_function_eV": 5.09, "dipole_e_Å": -0.1}, {"state": "the surface after the step", "is": "a minimum", "bonded_neighbours_Å": {"Ru53": "10 Ru at 2.61 to 2.70", "Ru58": "Cl71 2.39, 8 Ru at 2.62 to 2.72"}, "bader_charges_e": {"Ru53": 0.0, "Ru58": 0.13}, "moments_muB": {"cell": 0.0, "Ru53": 0.01, "Ru58": -0.45}, "work_function_eV": 5.38, "cell's_moment_by_method_muB": {"r²SCAN+rVV10": 0.0, "rev-vdW-DF2": 0.0, "RPBE": 0.0}, "dipole_e_Å": -0.25}, {"state": "the leaving gas", "is": "a molecule of RuOCl₂", "lengths_Å": {"Ru65–Cl68": 2.18}, "bonded_neighbours_Å": {"Ru65": "O66 1.66, Cl68 2.18, Cl67 2.18", "Cl68": "Ru65 2.18"}, "bader_charges_e": {"Ru65": 1.38, "Cl68": -0.39}, "moments_muB": {"molecule": 2.0, "Ru65": 1.44, "O66": 0.28, "Cl67": 0.14, "Cl68": 0.14}, "homo_lumo_gap_eV": {"r²SCAN+rVV10": 1.11}}]}, "structures": {"about": "Positions in Å of the reacting groups and the atoms that hold them, with the vacuum along +z. The minima and saddles are r²SCAN+rVV10's. The slab is periodic in its plane, so two bonded atoms may be printed a cell apart.", "the path's start": "Ru49 4.03 5.32 13.01; Ru53 -1.33 5.31 13.00; Ru55 1.37 5.30 12.96; Ru58 -2.65 3.17 13.75; Ru60 0.02 3.14 13.72; Ru61 0.04 7.38 13.82; Ru62 2.68 3.21 13.74; Ru63 2.71 7.46 13.74; Ru64 5.37 3.23 13.78; Ru65 2.55 5.40 15.17; O66 1.48 7.01 15.27; Cl67 3.82 3.57 15.87; Cl68 -1.26 4.34 15.41", "the saddle": "Ru49 4.03 5.33 13.02; Ru53 -1.33 5.30 12.97; Ru55 1.35 5.30 12.96; Ru58 -2.65 3.23 13.71; Ru60 0.00 3.16 13.75; Ru61 0.00 7.35 13.83; Ru62 2.68 3.20 13.73; Ru63 2.72 7.45 13.76; Ru64 5.38 3.22 13.78; Ru65 2.51 5.39 15.17; O66 1.46 7.02 15.25; Cl67 3.80 3.55 15.86; Cl68 -0.27 3.75 15.96", "the path's end": "Ru49 4.03 5.33 13.02; Ru53 -1.33 5.30 12.97; Ru55 1.36 5.30 12.94; Ru58 -2.65 3.23 13.71; Ru60 0.01 3.19 13.77; Ru61 -0.01 7.35 13.82; Ru62 2.68 3.18 13.71; Ru63 2.74 7.44 13.77; Ru64 5.39 3.22 13.79; Ru65 2.45 5.35 15.18; O66 1.43 7.01 15.24; Cl67 3.88 3.58 15.82; Cl68 0.41 4.00 15.98"}, "notes_on_the_results": {"doubts": ["In r²SCAN+rVV10 this slab is slightly lower with weak magnetic moments, which are probably an artefact of the functional."]}, "run_times": ["search for an adatom's site with the learned potential PET-MAD and D3(BJ), 2 runs (71 atoms): 947 to 1,103 s each on 16 vCPUs (AMD EPYC, Intel Xeon).", "r²SCAN+rVV10 relaxation, with the learned potential PET-MAD choosing the steps, 13 runs (67 to 71 atoms): 273 to 3,315 s each on 16 vCPUs (AMD EPYC, AMD EPYC 9755, Intel Xeon, Intel Xeon 6975P-C, Intel Xeon Platinum 8488C).", "r²SCAN+rVV10 single point, with a search for lower electronic states, 16 runs (67 to 71 atoms): 1,667 to 6,629 s each on 16 vCPUs (AMD EPYC, AMD EPYC 9755, Intel Xeon, Intel Xeon 6975P-C).", "r²SCAN+rVV10 relaxations of a molecule in the DFT code, from several shapes and spins (4 atoms): 1,267 s on 8 vCPUs (AMD EPYC).", "starts for a second search with the learned potential PET-MAD and D3(BJ), 2 runs (71 atoms): 218 to 236 s each on 8 vCPUs (Intel Xeon).", "searches for saddles and their ends with a learned potential, and not DFT, 7 runs (71 atoms): 4 to 25 s each on one shared H100.", "single points on a second search's paths with the learned potential PET-MAD and D3(BJ), 2 runs (71 atoms): 90 to 104 s each on 4 vCPUs (Intel Xeon).", "search for the step's paths with the learned potential PET-MAD and D3(BJ), 2 runs (71 atoms): 541 to 799 s each on 16 vCPUs (AMD EPYC, Intel Xeon).", "r²SCAN+rVV10 search for saddles and their ends in the DFT code, with the learned potential PET-MAD choosing the steps (71 atoms): 10,140 s on 16 vCPUs (AMD EPYC).", "relaxations with the learned potential PET-MAD and D3(BJ) (67 atoms): 327 s on 8 vCPUs (Intel Xeon).", "r²SCAN+rVV10 relaxation of a molecule in the DFT code, with the learned potential PET-MAD choosing the steps, 3 runs (4 atoms): 169 to 607 s each on 8 vCPUs (AMD EPYC, AMD EPYC 9755).", "r²SCAN+rVV10 single point of a molecule in the DFT code, with a search for lower electronic states, 2 runs (4 atoms): 93 to 168 s each on 8 vCPUs (AMD EPYC, AMD EPYC 9755).", "rev-vdW-DF2 single point of a molecule in the DFT code, with a search for lower electronic states (4 atoms): 144 s on 8 vCPUs (AMD EPYC).", "RPBE single point of a molecule in the DFT code, with a search for lower electronic states (4 atoms): 77 s on 8 vCPUs (AMD EPYC).", "rev-vdW-DF2 single point, with a search for lower electronic states, 2 runs (71 atoms): 448 to 490 s each on 16 vCPUs (AMD EPYC 9755, Intel Xeon 6975P-C).", "RPBE single point, with a search for lower electronic states, 2 runs (71 atoms): 458 to 496 s each on 16 vCPUs (Intel Xeon 6975P-C).", "rev-vdW-DF2 single points on 3 structures in the DFT code, with a search for lower electronic states (71 atoms): 1,512 s on 16 vCPUs (Intel Xeon 6975P-C).", "RPBE single points on 3 structures in the DFT code, with a search for lower electronic states (71 atoms): 1,528 s on 16 vCPUs (AMD EPYC 9755).", "r²SCAN+rVV10 force constants by finite differences in the DFT code, 4 runs (67 to 71 atoms): 7,443 to 8,640 s each on 16 vCPUs (Intel Xeon 6975P-C).", "r²SCAN+rVV10 force constants by finite differences in the DFT code (4 atoms): 368 s on 8 vCPUs (AMD EPYC).", "relaxations with a learned potential, and not DFT (71 atoms): 1 s on one shared H100."]}